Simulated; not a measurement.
{"layers_of": "CH3C", "formula": "C2H3", "series": "Only the coverage changes.", "face": "η₂-CuAl(001)", "about": "Part of a network of reactions for the thermal atomic layer deposition of CuAl on itself. The slab was cut from the crystal at rev-vdW-DF2's lattice (a = 12.064, b = 4.085, c = 6.914 Å), and is 11.3 Å thick, with its lowest 70% of atoms held and Al and Cu outermost. That cell is monoclinic, with β = 124.9°. In rev-vdW-DF2 it had the lowest surface energy of 43 endings of 6 low-index faces that aren't polar, each in its smallest cell, at chemical potentials midway between those of the film's equilibria with its two neighbouring solids. In rev-vdW-DF2's tests of this slab with Cl, CO and an adatom, a finer k-mesh than the energies' moved an energy of adsorption by up to 0.02 eV (1.6%), a wider cell (where the site was the same) by 0.01 eV (1.1%), and more held layers by 0.05 eV (3.6%), where the percentages are of those energies' mean size. The film is taken to be this form of the crystal, though it may grow in another, or be amorphous.", "method": "Plane-wave PAW DFT in our DFT code. rev-vdW-DF2 made the structures and vibrations, from starts that learned potentials proposed, and r²SCAN+rVV10, optB88-vdW and RPBE are single points on those structures. optB88-vdW is close kin to rev-vdW-DF2, so their agreement shows little. RPBE has no dispersion, so it binds large fragments too weakly, to the slab and to each other. A star marks what is adsorbed. Energies are electronic, with no zero-point energy unless they say so. PET-MAD ran with D3 dispersion. The slab is Al60Cu55, with its lowest 80 atoms held, in a cell of 1.23 nm² by 27.5 Å, with a dipole correction. Its k-mesh is 2×2 shifted for structures and 3×3 shifted for energies, which are extrapolated from a Gaussian smearing of 0.2 eV. Each energy had a search for lower electronic states. rev-vdW-DF2's also tested for a magnet, and the other methods have spin only where it found one. Each layer is the lowest that was found with every copy whole and touching the slab, and with no atom of the slab over about 1.8 Å from its site. It has to repeat with the cell, so an order that doesn't fit is missed. Copies may not come within bonding distance, of about 1.25 single bonds, except by metal, Si or B atoms, or as bare P. Nothing here tests a layer against breaking up, or against a compound of the film.", "known_errors": ["Against 9 binding energies of H, O and small molecules on Ru, Rh and Ir, derived from measurements, the mean absolute error was 0.33 eV (29% of the mean size) in rev-vdW-DF2, 0.49 (43%) in r²SCAN+rVV10, 0.33 (29%) in optB88-vdW and 0.29 (25%) in RPBE. In rev-vdW-DF2, all of them were too strong. RPBE's error is mostly that of NH₃ and two alkanes, which it binds too weakly or not at all. In rev-vdW-DF2, 7 differences between them of over 0.2 eV (0.61 on average) were 25% off, and 100% had the right sign. So rev-vdW-DF2 missed our pass mark (0.2 eV and 25%, with differences under 50% off and 85% right in sign). Trends between faces are barely tested. No measured case had a halogen, a precursor or a large ligand, or was on Mo or a compound.", "Against the 7 densest layers seen in vacuum on Ru and Rh, the mean absolute error was 0.10 of a layer (17% of the mean size) in rev-vdW-DF2, 0.14 (23%) in r²SCAN+rVV10, 0.10 (17%) in optB88-vdW and 0.08 (14%) in RPBE. Ours end where one more molecule binds by under 30 kT, partly at assumed temperatures, and Cl's and Br's were 56% and 31% too dense in rev-vdW-DF2, though slow sticking may limit the measured ones. Against 2 measured falls of binding with coverage on Ru, the mean absolute error was 0.18 eV (41% of the mean size) in rev-vdW-DF2, 0.15 (34%) in r²SCAN+rVV10, 0.18 (40%) in optB88-vdW and 0.07 (16%) in RPBE. So rev-vdW-DF2 met our pass mark (20% in the layers, and 0.2 eV and 50% in the falls). No measured case was of a large ligand, or on Mo or a compound.", "For 42 random fragments and faces, a search twice as long from another seed differed by 0.010 eV a copy on average over 216 counts (4% of their mean change with coverage), and 0.24 at worst, where no atom of the slab had moved by over 0.8 Å. Where one had, it was 0.037 eV a copy on average over 69 counts (11% of their mean change with coverage), and 0.23 at worst.", "In 54 random cases with no spin in the narrower cells, VASP's r²SCAN+rVV10 gave the changes in a copy's mean energy with coverage within 0.011 eV of this program's on average (2.4% of their mean size), and 0.05 eV at worst."], "search": "At each count the learned potential PET-MAD began 64 to 96 relaxations, of ordered and random arrangements and of changes to the lowest. Another learned potential also ranked the lowest, with short anneals. DFT relaxed up to 4 of each count, and a lower one may exist.", "reaction": "2 CH4(g) → CH3C* + 2.5 H2(g)", "how_to_read": "A further copy's energy is the mean for those added since the row before. Structures have z from the clean slab's highest atom, and leave out H. Distances between copies leave out H. Only the last listed copy vibrates, with everything else still, and it needn't be a typical one.", "clean_face_in_rev-vdW-DF2": {"sides_Å": [[11.86, 0.0], [-5.73, 10.39]], "repeats_of_its_smallest_cell": 5, "work_function_eV": 4.09, "highest_atoms_Å": "Cu -0.30 7.53 -1.24; Cu -3.82 9.61 -1.24; Cu 3.22 5.45 -1.24; Cu 6.74 3.37 -1.24; Cu 10.25 1.30 -1.24; Cu 7.70 0.99 -1.13; Cu 4.18 3.06 -1.13; Cu 5.49 9.30 -1.13; Cu -2.85 7.22 -1.13; Cu 0.66 5.14 -1.13; Al -1.62 9.31 -0.19; Al 0.59 1.00 -0.19; Al 1.90 7.24 -0.19; Al 5.42 5.16 -0.19; Al 8.94 3.08 -0.19; Cu 0.84 9.46 -0.05; Cu 3.05 1.15 -0.05; Cu 4.36 7.38 -0.05; Cu 7.88 5.30 -0.05; Cu -0.47 3.23 -0.05; Al 5.52 1.32 0.00; Al 2.00 3.39 0.00; Al 3.31 9.63 0.00; Al 6.83 7.55 0.00; Al -1.51 5.47 0.00"}, "layers": [{"copies": 1, "per_nm²": 0.8, "each_further_copy_eV": {"rev-vdW-DF2": 2.16, "r²SCAN+rVV10": 2.36, "optB88-vdW": 2.08, "RPBE": 2.7, "range": "0.62 eV, 27% of their mean size (0.28 eV without RPBE)", "signs": "agree"}, "in_rev-vdW-DF2": {"copies_by_their_bonds": {"C to 2 Al and 2 Cu": 1}, "bonds_to_the_slab_Å": {"C–Al": "1.95 to 1.96", "C–Cu": "2.20 to 2.21"}, "mean_bader_charge_e": -1.6, "work_function_eV": 4.02, "largest_move_of_a_slab_atom_Å": 0.29, "the_last_copy's_wavenumbers_cm-1": "48 127 143 322 339 545 988 1003 1024 1353 1432 1433 2905 2953 2959", "structure_Å": "C 6.10 6.33 1.06; C 6.06 6.27 2.59"}}, {"copies": 5, "per_nm²": 4.1, "each_further_copy_eV": {"rev-vdW-DF2": 2.19, "r²SCAN+rVV10": 2.37, "optB88-vdW": 2.11, "RPBE": 2.75, "range": "0.64 eV, 27% of their mean size (0.26 eV without RPBE)", "signs": "agree"}, "mean_of_all_copies_eV": {"rev-vdW-DF2": 2.19, "r²SCAN+rVV10": 2.37, "optB88-vdW": 2.1, "RPBE": 2.74}, "in_rev-vdW-DF2": {"copies_by_their_bonds": {"C to 2 Al and 2 Cu": 5}, "bonds_to_the_slab_Å": {"C–Al": "1.96", "C–Cu": "2.25 to 2.31"}, "to_the_nearest_other_copy_Å": "4.08", "mean_bader_charge_e": -1.61, "work_function_eV": 3.88, "largest_move_of_a_slab_atom_Å": 0.29, "the_last_copy's_wavenumbers_cm-1": "86 125 146 284 344 537 984 1014 1022 1350 1428 1433 2898 2940 2957", "structure_Å": "C -2.27 4.24 1.14; C -2.31 4.23 2.67; C 4.76 0.08 1.14; C 4.72 0.07 2.67; C 2.55 8.39 1.14; C 2.51 8.38 2.67; C 6.07 6.31 1.14; C 6.03 6.30 2.67; C 1.24 2.16 1.14; C 1.20 2.15 2.67"}}, {"copies": 6, "per_nm²": 4.9, "mean_of_all_copies_eV": {"rev-vdW-DF2": 2.21, "r²SCAN+rVV10": 2.43, "optB88-vdW": 2.1, "RPBE": 2.8}, "in_rev-vdW-DF2": {"copies_by_their_bonds": {"C to 2 Al and 2 Cu": 5, "C to 3 Al": 1}, "bonds_to_the_slab_Å": {"C–Al": "1.92 to 2.02", "C–Cu": "2.17 to 2.38"}, "to_the_nearest_other_copy_Å": "3.47 to 3.97", "mean_bader_charge_e": -1.65, "work_function_eV": 4.02, "largest_move_of_a_slab_atom_Å": 0.94, "the_last_copy_is_bonded": "C to 2 Al and 2 Cu", "the_last_copy's_wavenumbers_cm-1": "105 139 165 291 319 593 956 972 1021 1345 1421 1430 2882 2929 2951", "structure_Å": "C 4.89 0.25 1.16; C 5.01 0.45 2.68; C -2.58 7.68 1.64; C -2.55 7.73 3.17; C 2.62 8.37 1.14; C 2.62 8.33 2.67; C 6.08 6.41 1.05; C 5.91 6.11 2.55; C 1.24 2.18 1.14; C 1.21 2.16 2.67; C -2.15 4.27 1.05; C -2.32 3.97 2.55"}}, {"copies": 7, "per_nm²": 5.7, "mean_of_all_copies_eV": {"rev-vdW-DF2": 2.29, "r²SCAN+rVV10": 2.51, "optB88-vdW": 2.19, "RPBE": 2.95}, "in_rev-vdW-DF2": {"copies_by_their_bonds": {"C to 2 Al and 2 Cu": 4, "C to 2 Al and 1 Cu": 2, "C to 3 Al": 1}, "bonds_to_the_slab_Å": {"C–Al": "1.94 to 2.03", "C–Cu": "2.08 to 2.38"}, "to_the_nearest_other_copy_Å": "3.15 to 3.83", "mean_bader_charge_e": -1.62, "work_function_eV": 3.98, "largest_move_of_a_slab_atom_Å": 0.96, "the_last_copy_is_bonded": "C to 3 Al", "the_last_copy's_wavenumbers_cm-1": "146 187 241 356 460 509 988 996 1013 1347 1430 1436 2882 2925 2933", "structure_Å": "C -0.85 7.62 0.85; C -0.06 7.49 2.15; C 3.12 8.43 1.08; C 3.20 8.16 2.59; C 9.69 4.37 1.09; C 9.73 4.56 2.61; C -1.03 10.76 1.00; C -1.15 10.61 2.54; C 6.21 6.28 1.08; C 6.20 6.23 2.61; C 1.27 2.16 1.12; C 1.25 2.10 2.65; C 7.91 1.45 1.62; C 8.01 1.48 3.15"}}, {"copies": 10, "per_nm²": 8.1, "mean_of_all_copies_eV": {"rev-vdW-DF2": 2.49, "r²SCAN+rVV10": 2.71, "optB88-vdW": 2.37, "RPBE": 3.27}, "in_rev-vdW-DF2": {"copies_by_their_bonds": {"C to 2 Al and 2 Cu": 4, "C to 2 Al and 1 Cu": 3, "C to 3 Al": 2, "C to 3 Al and 2 Cu": 1}, "bonds_to_the_slab_Å": {"C–Al": "1.93 to 2.42", "C–Cu": "2.03 to 2.24"}, "to_the_nearest_other_copy_Å": "2.87 to 3.28", "mean_bader_charge_e": -1.62, "work_function_eV": 4.02, "largest_move_of_a_slab_atom_Å": 1.36, "the_last_copy_is_bonded": "C to 3 Al", "the_last_copy's_wavenumbers_cm-1": "155 213 254 358 469 502 985 988 1012 1344 1425 1436 2887 2928 2945", "structure_Å": "C 1.62 1.78 1.12; C 1.79 1.94 2.63; C 5.64 6.26 1.06; C 5.61 6.34 2.61; C -4.00 8.81 1.62; C -4.00 8.64 3.14; C 2.75 8.49 1.07; C 2.84 8.63 2.61; C 4.69 0.12 1.02; C 4.74 0.08 2.55; C 9.45 4.54 1.11; C 9.46 4.53 2.64; C -0.62 7.67 0.82; C -0.17 7.38 2.28; C 9.68 1.54 0.78; C 10.30 1.29 2.17; C 1.98 5.21 0.44; C 2.44 5.00 1.90; C 6.41 2.95 1.65; C 6.26 2.92 3.17"}}, {"copies": 11, "per_nm²": 8.9, "mean_of_all_copies_eV": {"rev-vdW-DF2": 2.65, "r²SCAN+rVV10": 2.86, "optB88-vdW": 2.55, "RPBE": 3.49}, "in_rev-vdW-DF2": {"copies_by_their_bonds": {"C to 2 Al and 2 Cu": 5, "C to 3 Al": 2, "C to 3 Al and 1 Cu": 1, "C to 1 Al; C to 2 Al and 3 Cu": 1, "C to 2 Al; C to 2 Al and 3 Cu": 1, "C to 2 Al and 1 Cu": 1}, "bonds_to_the_slab_Å": {"C–Al": "1.92 to 2.54", "C–Cu": "2.04 to 2.36"}, "to_the_nearest_other_copy_Å": "3.02 to 3.29", "mean_bader_charge_e": -1.65, "work_function_eV": 3.99, "largest_move_of_a_slab_atom_Å": 1.34, "the_last_copy_is_bonded": "C to 2 Al and 2 Cu", "the_last_copy's_wavenumbers_cm-1": "192 267 297 326 401 671 892 965 1006 1336 1433 1446 2881 2981 3021", "structure_Å": "C 10.13 1.05 0.79; C 9.89 1.34 2.30; C -2.48 7.62 1.62; C -2.36 7.84 3.14; C 0.55 6.77 0.43; C 0.41 6.65 1.99; C 7.08 2.35 0.48; C 6.61 2.65 1.92; C 6.35 6.06 1.05; C 6.34 6.03 2.60; C 1.24 2.17 1.01; C 1.23 2.23 2.56; C 3.32 4.81 1.56; C 3.36 4.74 3.09; C 6.61 9.13 0.40; C 6.68 9.38 1.95; C 4.33 0.38 1.15; C 4.32 0.56 2.67; C 3.07 8.25 1.20; C 3.00 8.51 2.72; C -2.10 4.34 0.98; C -2.26 4.40 2.53"}}, {"copies": 12, "per_nm²": 9.7, "mean_of_all_copies_eV": {"rev-vdW-DF2": 2.85, "r²SCAN+rVV10": 3.07, "optB88-vdW": 2.75, "RPBE": 3.74}, "in_rev-vdW-DF2": {"copies_by_their_bonds": {"C to 2 Al and 2 Cu": 5, "C to 2 Al and 1 Cu": 3, "C to 3 Al": 2, "C to 1 Al; C to 2 Al and 3 Cu": 1, "C to 1 Al; C to 3 Al and 1 Cu": 1}, "bonds_to_the_slab_Å": {"C–Al": "1.93 to 2.42", "C–Cu": "1.93 to 2.37"}, "to_the_nearest_other_copy_Å": "2.88 to 3.27", "mean_bader_charge_e": -1.59, "work_function_eV": 3.9, "largest_move_of_a_slab_atom_Å": 1.13, "the_last_copy_is_bonded": "C to 2 Al and 2 Cu", "the_last_copy's_wavenumbers_cm-1": "255 291 350 398 451 461 947 961 992 1337 1431 1434 2927 2968 3050", "structure_Å": "C 7.68 1.22 1.58; C 7.68 1.10 3.12; C 6.10 3.82 0.69; C 6.53 3.93 2.19; C 10.45 -0.13 0.39; C 10.57 0.18 1.92; C -0.06 6.97 0.87; C -0.34 7.94 1.99; C 2.83 5.01 0.81; C 3.34 4.51 2.20; C 5.40 6.93 1.55; C 5.47 7.06 3.07; C -4.05 9.39 1.72; C -4.02 9.59 3.24; C 4.49 0.54 0.89; C 4.50 0.73 2.44; C 2.77 8.21 1.49; C 2.65 8.08 2.99; C -2.05 3.91 1.10; C -1.87 3.81 2.62; C 1.00 2.16 0.92; C 1.06 2.46 2.42; C -3.22 6.53 0.94; C -2.95 6.53 2.45"}}], "denser_layers": "With 13 copies PET-MAD's relaxations left no such layer: two copies came within bonding distance (32 starts). DFT didn't try that count. So the last row is where the search ended, and a real layer may saturate before or after it.", "lower_structures": ["In rev-vdW-DF2, with 12 in the cell, a start in which two copies came within bonding distance ended 2.91 eV a cell lower, so that layer is at best metastable."], "whether_the_methods_agree_on_further_copies": {"margin_eV": 0.05, "on_each_member's_sign": {"agree": 2, "disagree": 0}, "on_each_pair's_order": {"agree": 0, "disagree": 0, "too_close_to_tell": 1}}, "doubts": ["Some of these results are doubtful; see the notes after them."], "notes_on_the_results": {"doubts": ["With 6, 7, 10, 11, 12 in the cell, atoms of the slab move by up to 1.4 Å, which the listed structures don't show. So those energies include a lifting of atoms or a rebuilding of the face, which wasn't searched for itself. They can lie several eV a cell above the lowest, so no further copy's energy is listed between such a row and the next."]}, "run_times": ["a search for a fragment's layers with the learned potential PET-MAD (190 atoms): 5,040 s on 16 vCPUs (AMD EPYC).", "anneals by molecular dynamics, and relaxations with a learned potential, and not DFT, 7 runs (120 to 175 atoms): 105 to 140 s each on one shared H100.", "relaxations with a learned potential, and not DFT, 7 runs (120 to 175 atoms): 2 to 4 s each on one shared H100.", "rev-vdW-DF2 relaxation of a slab in our DFT code, 26 runs (115 to 175 atoms): 88 to 902 s each on 16 vCPUs (AMD EPYC, Intel Xeon).", "rev-vdW-DF2 single point on a slab in our DFT code, with a search for lower electronic states, 9 runs (115 to 175 atoms): 61 to 1,343 s each on 16 vCPUs (AMD EPYC, Intel Xeon).", "r²SCAN+rVV10 single point on a slab in our DFT code, with a search for lower electronic states, 8 runs (115 to 175 atoms): 171 to 424 s each on 16 vCPUs (AMD EPYC, Intel Xeon).", "optB88-vdW single point on a slab in our DFT code, with a search for lower electronic states, 8 runs (115 to 175 atoms): 64 to 401 s each on 16 vCPUs (AMD EPYC, Intel Xeon).", "RPBE single point on a slab in our DFT code, with a search for lower electronic states, 8 runs (115 to 175 atoms): 43 to 104 s each on 16 vCPUs (AMD EPYC, Intel Xeon).", "rev-vdW-DF2 force constants of an adsorbate by finite differences in our DFT code, 7 runs (120 to 175 atoms): 686 to 1,379 s each on 16 vCPUs (AMD EPYC, Intel Xeon)."]}